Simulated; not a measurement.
{"formula": "WS2", "space_group": "P6_3/mmc", "property": "vacancy", "of": {"defect": "W vacancy", "charge": 0}, "method": {"name": "r²SCAN+rVV10 supercell, relaxed in a fixed cell", "program": "dft", "known_error": "In 25 pure metals the vacancy's energy was 0.3 eV from the measured one on average and up to 1.1 eV off, and five vacancies other than O's in compounds with a gap were 0.2 to 1.1 eV too low; no alloy or metallic compound was checked, and of magnetic compounds only two oxides, whose O vacancies were 0.3 and 0.9 eV too high."}, "notes": ["It is in a supercell of 72 atoms that repeats every 11.0 Å.", "In the compound the chemical potential of W is at most its element's, and wherever it is lower, the vacancy costs less by as much.", "A hybrid might put the form with bonded anions lowest, since a functional without exact exchange favours holes that are spread out. HSE with 34.5% exact exchange and spin–orbit coupling puts the Te–Te pair of CdTe's Cd vacancy 0.52 eV under the tetrahedral form (Kavanagh et al., arXiv:2103.00984).", "This functional tends to spread holes that may really be localised, with a distortion and a deep level, and no starting structure was made to localise a single one.", "Only the neutral defect was calculated, though in a crystal with a gap a charged one may cost less.", "The values leave out spin–orbit coupling.", "The remaining notes are on the crystal's structure and ground state.", "The gap in r²SCAN+rVV10 is typically 20 to 30% too narrow, by our tests."], "values": {"formation_energy_with_its_atom_put_in_its_element_eV": 6.69, "the_same_with_no_atom_moved_eV": 7.06, "element_as": "bcc W (space group Im-3m)", "change_of_net_moment_muB": 0.0}, "structure": {"cell": {"a": 3.17, "c": 12.492}, "sites": [["W", "2c", "1/3", "2/3", 0.25], ["S", "4f", "1/3", "2/3", 0.6249]], "relaxed_in": "r²SCAN+rVV10", "starting_structure": "a measured one from the Crystallography Open Database"}, "ground_state": {"method": "r²SCAN+rVV10", "program": "dft", "energy_above_hull_meV_per_atom": 0, "magnetic_order": "none"}, "notes_on_the_results": {"notes": ["Relaxing moves the nearest atoms: 6 S by 0.05 Å outwards.", "The crystal's gap in r²SCAN+rVV10 is 1.13 eV, and the vacancy leaves 2.0 empty states in it, about 0.6 eV above the valence band, and 4.0 holes in the valence band or near it. Electrons or holes crowd the band of so small a cell, and an estimate of that, 0.09 eV, has been taken off the energy.", "A learned potential (PET-OMat) gave DFT its first guess, and found no other low minimum by pushing the atoms around this vacancy. Five further starting structures for DFT had a new bond or two between the vacancy's anions. Those gave no clearly lower form. Also relaxed: the same site from a starting structure with bonded anions, 0.62 eV higher (its largest move is S's 1.71 Å and its shortest new contact is S–S at 2.05 Å); the same site from a starting structure with bonded anions, 0.81 eV higher (its largest move is S's 0.65 Å and its shortest new contact is S–S at 2.07 Å)."]}, "run_times": {"this_property": ["The learned potential PET-OMat, relaxations of a supercell with a vacancy (71 atoms, 1 defect position): 58 s on 16 vCPUs (AMD EPYC).", "r²SCAN+rVV10 relaxation in a fixed cell, 7 runs (2×2×2 k-mesh): from 31 s (71 atoms, 6 steps) to 79 s (71 atoms, 13 steps) on 16 vCPUs (AMD EPYC), summing to 6.4 min.", "r²SCAN+rVV10 single point, 14 runs (71 atoms): from 17 s (2×2×2 k-mesh) to 60 s (2×2×2 k-mesh, spin-polarised) on 16 vCPUs (AMD EPYC), summing to 9.4 min.", "r²SCAN+rVV10 single point, 2 runs (6 atoms): 9 s (96 k-points) and 11 s (324 k-points) on 4 vCPUs (AMD EPYC).", "Together these used 4.5 vCPU-hours.", "Its runs, timed or not, include those on the perfect crystal, but not any shared ones behind its element's energy."]}}